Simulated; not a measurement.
{"formula": "NiAlF5", "space_group": "Immm", "property": "infrared spectrum", "method": {"name": "r²SCAN+U (U = 2.4 eV on Ni), from the harmonic vibrations at Γ and the Born charges, with those charges from Berry phases, and with the electronic permittivity in HSE06", "program": "dft", "known_error": "In our tests of r²SCAN on 200 measured infrared and Raman lines of 41 crystals, half of the frequencies were within 1.6% and nine in ten within 7%, soft ones worst, but no intensity was compared with a measurement; none of those tests was on a magnet."}, "notes": ["In our tests HSE06's electronic permittivity was 5% below the measured one in MnO, and 7 to 25% below PBEsol+U's in four oxides.", "By symmetry, the optical modes are 2Ag + B1g + B2g + 2B3g, seen in Raman spectra alone; and 4B1u + 4B2u + 4B3u, seen in infrared spectra alone.", "Only a few kinds of bond are examined in naming a mode's motion, so it may also stretch others.", "The magnetic order has less symmetry than the atoms, and the modes are averaged over its domains, so any splitting that it causes is left out.", "The lines are at their harmonic, transverse frequencies. Stability away from Γ wasn't calculated. Intensities are areas, averaged over directions and for a mole of the formula as it's written. A relative one has the largest as 100, and is null where symmetry forbids the line. Brackets give the direction of the field that is absorbed. Only the main shares of the kinetic energy are given.", "The remaining notes are on the crystal's structure and ground state.", "In our tests on five chlorides and bromides, the gap in r²SCAN with a U was up to 1.5 eV too narrow. We have tested no fluoride, whose gap may be several eV too narrow.", "r²SCAN+U can choose the wrong magnetic order, or give one to a crystal that really has none."], "caution": "Some of these results are doubtful; see the notes after them.", "values": {"infrared_active_lines": 12, "strongest_line_cm-1": 653, "its_intensity_km_per_mol": 598, "total_intensity_km_per_mol": 2211, "highest_polar_longitudinal_frequency_cm-1": 865, "lines": [{"frequency_cm-1": 15, "symmetry": "B3g", "relative_intensity": null, "raman_active": true, "kinetic_energy": "F 100%"}, {"frequency_cm-1": 135, "symmetry": "B3u (∥ a)", "relative_intensity": 18, "raman_active": false, "kinetic_energy": "Ni 64%, F 28%"}, {"frequency_cm-1": 175, "symmetry": "B2u (∥ b)", "relative_intensity": 23, "raman_active": false, "kinetic_energy": "F 56%, Ni 44%"}, {"frequency_cm-1": 195, "symmetry": "B2u (∥ b)", "relative_intensity": 9, "raman_active": false, "kinetic_energy": "F 87%"}, {"frequency_cm-1": 217, "symmetry": "B2g", "relative_intensity": null, "raman_active": true, "kinetic_energy": "F 100%"}, {"frequency_cm-1": 243, "symmetry": "B1u (∥ c)", "relative_intensity": 0, "raman_active": false, "kinetic_energy": "F 98%"}, {"frequency_cm-1": 256, "symmetry": "B3u (∥ a)", "relative_intensity": 0, "raman_active": false, "kinetic_energy": "F 90%"}, {"frequency_cm-1": 267, "symmetry": "B1g", "relative_intensity": null, "raman_active": true, "kinetic_energy": "F 100%"}, {"frequency_cm-1": 297, "symmetry": "B1u (∥ c)", "relative_intensity": 26, "raman_active": false, "kinetic_energy": "F 62%, Ni 37%"}, {"frequency_cm-1": 316, "symmetry": "B3g", "relative_intensity": null, "raman_active": true, "kinetic_energy": "F 100%"}, {"frequency_cm-1": 345, "symmetry": "B3u (∥ a)", "relative_intensity": 51, "raman_active": false, "kinetic_energy": "F 59%, Al 40%"}, {"frequency_cm-1": 392, "symmetry": "B2u (∥ b)", "relative_intensity": 5, "raman_active": false, "kinetic_energy": "F 56%, Al 33%"}, {"frequency_cm-1": 453, "symmetry": "B1u (∥ c)", "relative_intensity": 7, "raman_active": false, "kinetic_energy": "Al 57%, Ni 25%, F 18%"}, {"frequency_cm-1": 463, "symmetry": "Ag", "relative_intensity": null, "raman_active": true, "kinetic_energy": "F 100%", "motion": "stretches Al–F"}, {"frequency_cm-1": 524, "symmetry": "B2u (∥ b)", "relative_intensity": 76, "raman_active": false, "kinetic_energy": "Al 51%, F 49%", "motion": "stretches Al–F"}, {"frequency_cm-1": 628, "symmetry": "Ag", "relative_intensity": null, "raman_active": true, "kinetic_energy": "F 100%", "motion": "stretches Al–F"}, {"frequency_cm-1": 653, "symmetry": "B1u (∥ c)", "relative_intensity": 100, "raman_active": false, "kinetic_energy": "F 70%, Al 26%", "motion": "stretches Al–F"}, {"frequency_cm-1": 795, "symmetry": "B3u (∥ a)", "relative_intensity": 54, "raman_active": false, "kinetic_energy": "F 70%, Al 30%", "motion": "stretches Al–F"}]}, "structure": {"cell": {"a": 3.498, "b": 6.135, "c": 7.398}, "sites": [["Ni", "2a", 0, 0, 0], ["Al", "2c", 0.5, 0.5, 0], ["F", "2d", 0.5, 0, 0.5], ["F", "4h", 0, 0.2984, 0.5], ["F", "4i", 0, 0, 0.259]], "relaxed_in": "r²SCAN+U (U = 2.4 eV on Ni)", "starting_structure": "a calculated one from the Materials Project"}, "ground_state": {"method": "r²SCAN+U", "program": "dft", "energy_above_hull_meV_per_atom": 67, "magnetic_order": "antiferromagnetic"}, "notes_on_the_results": {"notes": ["The Born charges, as means over directions and each element's atoms, are 2.16 for Ni, 3.05 for Al and −1.04 for F. A line's dipole needn't follow from the mean Born charges, since their principal values run from −1.70 to −0.63 for F.", "The lowest vibration at Γ, at 15 cm⁻¹, is too near zero to tell whether the crystal would distort."]}, "run_times": {"this_property": ["r²SCAN+U finite-difference Γ-point phonons with their ground state (14 atoms, 63 k-points, spin-polarised): 66 s on 16 vCPUs (AMD EPYC).", "r²SCAN+U single point with Berry-phase polarisation, 8 runs (14 atoms, 100 k-points, spin-polarised): 23 to 52 s each on 4 vCPUs (Intel Xeon), summing to 5.1 min.", "r²SCAN+U single point with Berry-phase polarisation, 7 runs (14 atoms, 100 k-points, spin-polarised): 14 to 22 s each on 16 vCPUs (Intel Xeon), summing to 1.9 min.", "HSE06 single point (14 atoms, 16 k-points, spin-polarised): 11 s on 16 vCPUs (Intel Xeon).", "HSE06 DFPT permittivity and Born charges with their ground state (14 atoms, 16 k-points, further k-points of its own for the field's response, spin-polarised): 3.0 min on 16 vCPUs (Intel Xeon).", "Together these used 2.0 vCPU-hours."]}}